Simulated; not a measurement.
{"property": "capture of carriers at a defect's level", "host": "monoclinic HfO₂", "formula": "HfO2", "space_group": "P2_1/c", "defect": "Sn on a site of Hf next to Ti on a site of Hf", "symbol": "Sn_Hf–Ti_Hf", "level": "(-1/-2)", "series": ["Capture at the levels of Sn_Hf–Ti_Hf in monoclinic HfO₂", "Capture at the (-1/-2) level of Sn_Hf in monoclinic HfO₂, alone and with a neighbouring defect", "Capture at the (-1/-2) level of Ti_Hf in monoclinic HfO₂, alone and with a neighbouring defect"], "method": "Every value is calculated by DFT, and not measured, in our plane-wave PAW DFT code. Each is under its method's name: the screened hybrid HSE06; DD-r²SCAN, which is r²SCAN with a share of 1/ε∞ = 0.22 of unscreened exact exchange; the middle-range hybrid HISS; or plain r²SCAN, whose gap is too narrow. The cell has 144 sites, on r²SCAN's lattice, with one mean-value k-point and smooth cutoffs centred on 510 eV (HSE06 and HISS) and 540 eV (DD-r²SCAN and r²SCAN). Each charge's start came from a search of many sites, shapes and spins in r²SCAN and HSE06, on an earlier build. HSE06 relaxed those starts. To find two states that a downhill path joins, one charge's structure is then given the other charge and relaxed. Each method relaxed both states at those spins, and followed each along the line through the minima, with closed shells kept unpolarised. Lower electronic states were searched for at both minima's structures, and not at the other points. The points take a looser SCF tolerance than the default, which moved a test's energy by under 0.2 meV. Where the carrier leaves its orbital on the defect, the difference of the two curves is extended as a straight line. Levels have Kumagai and Oba's correction (Phys. Rev. B 89, 195205), and count from that method's own band edges. The ions beyond the cell are added, as a second vibration that a point charge displaces, to the relaxation energies, Huang–Rhys factors, light, barriers and cross-sections. Cross-sections follow Alkauskas, Yan and Van de Walle (Phys. Rev. B 90, 075202), on each method's anharmonic curves. All take HSE06's electron–phonon coupling with the bands within 26 meV of the edge, uncorrected for the cell's charge, and a point charge's Sommerfeld factor at HSE06's harmonic mean mass. That analysis is by our own code. There is no spin–orbit coupling, dispersion term, vibrational entropy or narrowing of the gap by vibrations.", "lab_check": {"result": "This kind missed most of the marks that were set before it was compared with measurements. Only its levels passed. The figures are HSE06's, mostly for Si, Ge and GaN, and no gate oxide or silicon nitride was checked.", "levels": "Passed in HSE06 and DD-r²SCAN, and missed in the other two. 55 of 57 were found, and missed by 0.13 eV on average (10% of the gap), and by up to 0.67. DD-r²SCAN's missed by 0.13, HISS's by 0.18 and r²SCAN's by 0.28. Differences within a host missed by 0.14 eV, which is 90% of their mean size, though those over 0.2 eV had the right sign in 93% of pairs. The only three in oxides (Ga₂O₃ and ZnO) were all about 0.4 eV too shallow (34 to 71% of their depth). HSE06's gaps of GaN and AlN are 8% too narrow, and the other hybrids' 5 to 16% too wide. Oxides' gaps may be further off.", "relaxation_energies": "Missed. 20 were too large by 0.17 eV on average (53% of the measured mean), as an offset and not a factor, and the other hybrids' were larger still. In GaN about 0.07 eV of that comes from how the measured ones are defined. Changes within a host were good to 28%, and those over 0.1 eV had the right sign in 96% of pairs. Ten phonon energies were 37% too low, largely as they leave out the ions beyond the cell.", "light": "Missed. All 16 energies were too low, by 0.45 eV on average (17%; DD-r²SCAN's missed by 12% and HISS's by 11%) and by up to 1.3 in ZnO, though changes over 0.2 eV within a host all had the right sign. Ten widths in GaN were within 11% on average, but their order was unreliable.", "cross_sections": "Missed badly. 30 of 44 got a value. The 16 that release under three times their relaxation energy were off by a median factor of 10, and by up to 10⁵. The other 14 were off by a median factor of about 6,000, and by up to 10¹⁰ or more, nearly all too low, as were all 7 at attractive centres.", "barriers": "Missed. The cross-sections' own had a value for only 11, which missed by 0.02 eV on average, or as much as their size. Of the 16 classical barriers on the curves, 8 were under 0.1 eV, and the rest were 0.12 to 2.3 eV. So a high barrier or a small cross-section here doesn't show that the real capture is slow."}, "known_error": "A random sample, of 69 levels of 25 defects, was repeated in HSE06 in a cell about twice as large, at one k-point. In gaps over 2 eV the levels moved by 0.3% of the gap on average, the relaxation energies by 1.5% of their mean and the barriers by 5% of theirs. In narrower gaps those were 1.3%, 7% and 27%, the last mostly in a few cases. Cross-sections typically moved under twofold, but at worst by over 10⁵ (in Ge). By the later, fuller set of those repeats, about one in nine distances between the minima, and one in seven Huang–Rhys factors, moved by 10% or more. Searching 26 crossings in all coordinates changed their barriers by about 20% of their mean, and lowered 5 by over 0.1 eV. In a small cell, VASP's HSE06 repeated 172 sums of the two relaxation energies to 0.3% of their mean in the wider gaps, and to 0.5% in the narrower. In one more it ended in another electronic state, and was 55% higher. A barrier that rests on an extended curve is rough. Searching 61 defects again, with three times the random moves, found a lower state at 7 of their 183 stable charges (4%).", "definitions": "Q is the mass-weighted distance along the straight line from the higher charge's minimum (x = 0) to the lower's (x = 1). A charge's relaxation energy is its energy at the other's structure above its own minimum. Its phonon energy is from the cell's curvature along Q about that minimum, and its Huang–Rhys factor counts the phonons in its relaxation. A barrier on the curves is the least classical energy at which the two states meet, with the carrier at its band's edge. Tunnelling or a crossing off the line can make a real activation energy far lower, and a repulsive centre's field adds to it. Marcus's is (released − λ)²/4λ, for the mean relaxation energy λ, where the two are within twofold. A capture is inverted if it releases more than the final charge's relaxation energy. Light's energies are vertical ones, between the level and that band's edge. They're given where they lie in the gap and both charges keep the carrier on the defect, and don't show that it glows. A width is at half height, for a Gaussian. It takes one vibration along the line for all those in the cell, and so is narrower than they would give wherever soft and stiff ones both take part. A cross-section is for direct capture by many phonons alone, into one final structure, and is the coefficient over √(3kT/m), with the density-of-states mass. It leaves out capture through excited or hydrogen-like states, other vibrations, Auger capture and light, so a real one can be far larger. The carrier is taken to be in its band, though many oxides trap holes by themselves. A host's atom between the sites, with an empty site beside it, has sometimes just swung aside by about 1 Å, with its bonds whole. A small v is a vacancy.", "notes_with_values_in_HSE06_unless_they_name_another_method": ["In this host HSE06 traps a hole with no defect, about 0.11 eV from its band's edge. So a defect binds one only by as much as its level is deeper than that.", "Some of these results are doubtful; see the notes after them."], "band_gap_eV": {"HSE06": 5.72, "DD-r²SCAN": 6.58, "HISS": 6.58, "r²SCAN": 4.59}, "level_above_valence_band_eV": {"HSE06": 4.9, "DD-r²SCAN": 5.45, "HISS": 5.66, "r²SCAN": 4.12}, "distance_between_the_minima_u½Å": {"HSE06": 2.27, "DD-r²SCAN": 2.41, "HISS": 2.5, "r²SCAN": 2.06}, "longest_move_of_an_atom_Å": {"HSE06": 0.21, "DD-r²SCAN": 0.23, "HISS": 0.24, "r²SCAN": 0.19}, "part_of_each_relaxation_energy_from_ions_beyond_the_cell_eV": 0.28, "states": [{"charge": -1, "net_spin_μB": 1, "structure_in_HSE06": "One Sn lies on a 7-fold site of Hf, with 7 O at 2.02 to 2.45 Å. One Ti lies on a 7-fold site of Hf, with 7 O at 1.99 to 2.35 Å. Those two atoms are 3.80 Å apart.", "relaxation_energy_eV": {"HSE06": 1.34, "DD-r²SCAN": 1.47, "HISS": 1.57, "r²SCAN": 1.0}, "phonon_energy_meV": {"HSE06": 46, "DD-r²SCAN": 47, "HISS": 47, "r²SCAN": 45}, "Huang_Rhys_factor": {"HSE06": 26.0, "DD-r²SCAN": 29.0, "HISS": 31.0, "r²SCAN": 19.0}}, {"charge": -2, "net_spin_μB": 2, "structure_in_HSE06": "One Sn lies on a 7-fold site of Hf, with 7 O at 2.05 to 2.55 Å. One Ti lies on a 7-fold site of Hf, with 7 O at 1.96 to 2.44 Å. Those two atoms are 3.76 Å apart.", "relaxation_is_a_rough_one_from_an_extended_curve_in": "HSE06, DD-r²SCAN, HISS and r²SCAN", "relaxation_energy_eV": {"HSE06": 1.12, "DD-r²SCAN": 1.2, "HISS": 1.31, "r²SCAN": 0.85}, "phonon_energy_meV": {"HSE06": 38, "DD-r²SCAN": 37, "HISS": 38, "r²SCAN": 36}, "Huang_Rhys_factor": {"HSE06": 26.0, "DD-r²SCAN": 28.0, "HISS": 31.0, "r²SCAN": 19.0}}], "electron_capture": {"reaction": "Sn_Hf–Ti_Hf(-1) + e⁻ → Sn_Hf–Ti_Hf(-2)", "centre": "repulsive", "energy_released_eV": {"HSE06": 0.82, "DD-r²SCAN": 1.13, "HISS": 0.91, "r²SCAN": 0.46}, "barrier_rests_on_an_extended_curve_in": "HSE06, DD-r²SCAN, HISS and r²SCAN", "barrier_on_the_curves_eV": {"HSE06": 0.02, "DD-r²SCAN": 0.0, "HISS": 0.04, "r²SCAN": 0.06}, "Marcus's_barrier_eV": {"HSE06": 0.03, "DD-r²SCAN": 0.01, "HISS": 0.05, "r²SCAN": 0.06}, "absorbed_light_that_frees_the_carrier_eV": {"HSE06": 2.16, "DD-r²SCAN": 2.59, "HISS": 2.49, "r²SCAN": 1.46}, "direct_multiphonon_cross_section_at_300_K_cm²": {"HSE06": 1.4e-16, "DD-r²SCAN": 3.5e-16, "HISS": 1e-16, "r²SCAN": 4.6e-17}, "its_range_among_the_hybrids_in_decades": 0.5, "in_HSE06": {"coupling_eV_per_u½Å": 0.052, "coupling_taken_at": "Sn_Hf–Ti_Hf(-2)", "Sommerfeld_factor_at_300_K": 0.009, "coefficient_at_300_K_cm³_per_s": 1.3e-09, "cross_section_cm²": {"150 K": 3.6e-17, "450 K": 2.6e-16}, "its_activation_energy_near_300_K_eV": 0.04}}, "hole_capture": {"reaction": "Sn_Hf–Ti_Hf(-2) + h⁺ → Sn_Hf–Ti_Hf(-1)", "centre": "attractive", "energy_released_eV": {"HSE06": 4.9, "DD-r²SCAN": 5.45, "HISS": 5.66, "r²SCAN": 4.12}, "barrier_rests_on_an_extended_curve_in": "HSE06, DD-r²SCAN, HISS and r²SCAN", "barrier_on_the_curves_eV": {"DD-r²SCAN": "over 2.5", "HISS": "over 2.5", "r²SCAN": "over 2.5"}, "Marcus's_barrier_eV": {"HSE06": "over 2.5", "DD-r²SCAN": "over 2.5", "HISS": "over 2.5", "r²SCAN": "over 2.5"}, "emitted_light_eV": {"HSE06": 3.56, "DD-r²SCAN": 3.99, "HISS": 4.09, "r²SCAN": 3.13}, "its_width_at_0_K_eV": {"HSE06": 0.58, "DD-r²SCAN": 0.61, "HISS": 0.62, "r²SCAN": 0.48}, "doubts_on_the_cross_section": "In HSE06 the capture releases over three times its relaxation energy, where one vibration gives far too little, and other routes usually take over. An attractive centre often captures much faster through its hydrogen-like states.", "direct_multiphonon_cross_section_at_300_K_cm²": {"HSE06": "under 1e-24", "DD-r²SCAN": "under 1e-24", "HISS": "under 1e-24", "r²SCAN": "under 1e-24"}, "in_HSE06": {"coupling_eV_per_u½Å": 0.006, "coupling_taken_at": "Sn_Hf–Ti_Hf(-2)", "Sommerfeld_factor_at_300_K": 30.0}}, "agreement_between_methods": {"the_level_lies": {"in the gap's upper half": "HSE06, DD-r²SCAN, HISS and r²SCAN"}, "the_lower_barrier_on_the_curves_is": {"the electron's": "HSE06, DD-r²SCAN, HISS and r²SCAN"}, "the_electron's_capture_is": {"not inverted": "HSE06, DD-r²SCAN, HISS and r²SCAN"}, "the_hole's_capture_is": {"inverted": "HSE06, DD-r²SCAN, HISS and r²SCAN"}, "range_of_λ_among_the_hybrids_as_percent_of_its_mean": 16}, "atoms_in_HSE06": {"orbital_that_takes_the_carrier": "By Löwdin's projections at x = 0.5 and one k-point, which can make like atoms differ, it has 44% on Sn1 (mostly s) and 6% on O5 (mostly p), and 4% on the half of the atoms that is furthest from the defect.", "bonds_and_near_distances_that_change_most_Å_from_-1_to_-2": ["O7–Sn1 2.146 → 2.431", "O5–Sn1 2.093 → 2.297", "O9–Sn1 2.201 → 2.371", "Hf1–O5 2.305 → 2.165", "O13–Sn1 2.448 → 2.554", "Hf2–O7 2.276 → 2.188"], "columns": "atom | place at x = 0, in Å from the defect's middle | move to x = 1, in Å | moments at x = 0 and 1, in μB | Bader charges likewise", "nearest_atoms": ["Sn1 | -1.40 1.26 0.27 | 0.09 0.00 -0.03 | 0.00 0.41 | 2.61 2.08", "Ti1 | 1.40 -1.26 -0.27 | 0.01 -0.03 -0.02 | 0.88 0.88 | 2.10 2.09", "O1 | 0.32 0.22 0.51 | 0.12 0.00 0.00 | 0.01 0.07 | -1.33 -1.33", "O2 | -0.26 -2.38 -0.52 | 0.00 -0.01 -0.01 | 0.01 0.01 | -1.34 -1.35", "O3 | -0.32 2.81 -0.51 | 0.04 0.09 -0.02 | 0.00 0.07 | -1.35 -1.35", "O4 | 0.69 -0.60 -2.10 | -0.01 -0.01 -0.02 | 0.01 0.01 | -1.34 -1.34", "O5 | -2.11 -0.09 -1.16 | -0.06 -0.14 -0.12 | 0.00 0.09 | -1.38 -1.39", "O6 | -0.69 1.97 2.12 | 0.01 0.01 0.04 | 0.00 0.04 | -1.36 -1.36", "O7 | -2.99 2.40 1.15 | -0.13 0.11 0.13 | 0.00 0.05 | -1.39 -1.40", "O8 | 3.00 -0.15 -1.21 | 0.00 -0.01 0.01 | 0.01 0.01 | -1.40 -1.41", "O9 | -2.53 -0.23 1.42 | -0.09 -0.07 0.04 | 0.00 0.05 | -1.39 -1.39", "O10 | 2.07 -2.75 1.21 | 0.00 0.00 0.00 | 0.01 0.02 | -1.40 -1.41", "O11 | 2.53 -2.84 -1.44 | 0.00 -0.01 0.00 | 0.01 0.01 | -1.40 -1.40", "O12 | 2.61 -0.20 1.44 | 0.06 0.01 0.04 | 0.01 0.01 | -1.39 -1.39", "O13 | -2.64 2.42 -1.49 | -0.04 0.04 -0.05 | 0.00 0.04 | -1.39 -1.39", "Hf1 | -0.99 -1.70 -2.37 | -0.03 0.00 -0.01 | 0.00 0.02 | 2.76 2.76", "Hf2 | -1.88 3.48 2.82 | -0.03 -0.01 0.00 | 0.00 0.01 | 2.77 2.76", "Hf3 | -4.12 0.90 2.39 | 0.01 0.01 -0.01 | 0.00 0.02 | 2.77 2.77"]}, "curves_in_HSE06": {"columns": "x | Q in u½Å | the cell's energy in eV above its own minimum, of Sn_Hf–Ti_Hf(-1) | of Sn_Hf–Ti_Hf(-2). Brackets mark a point that the curve leaves out, as one charge's electrons are changing their state there or before it, and a dash one that wasn't obtained.", "points": ["-1.20 | -2.71 | 2.642 | –", "-0.92 | -2.08 | 1.434 | –", "-0.64 | -1.44 | 0.630 | –", "-0.34 | -0.77 | 0.166 | (1.193)", "0.00 | 0.00 | 0.000 | (0.788)", "0.25 | 0.57 | 0.078 | 0.472", "0.50 | 1.13 | 0.294 | 0.217", "0.75 | 1.70 | 0.627 | 0.055", "1.00 | 2.27 | 1.051 | 0.000", "1.40 | 3.17 | (1.786) | 0.139", "1.83 | 4.16 | – | 0.592", "2.29 | 5.20 | – | 1.389", "2.79 | 6.32 | – | 2.588"]}, "host_crystal": {"primitive_cell_Å": ["5.1136 0.0000 -0.0068", "0.0000 5.1816 0.0000", "-0.8647 0.0000 5.2237"], "supercell_matrix": [[-1, 2, -1], [1, 2, 1], [2, -1, -1]], "nearest_image_Å": 12.4, "means_over_directions_in_r²SCAN": {"optical_permittivity": 4.55, "static_permittivity": 17.6, "mean_longitudinal_optical_phonon_meV": 83}, "masses_of_one_band_and_valley_in_HSE06": {"electron": {"density_of_states": 1.6, "harmonic_mean": 1.3}, "hole": {"density_of_states": 3.1, "harmonic_mean": 2.7}}}, "notes_on_the_results": {"notes_with_values_in_HSE06_unless_they_name_another_method": ["This Sn_Hf–Ti_Hf(-1) lies 0.02 eV above the lowest that was found at that charge. The level between the two charges' lowest states is at 4.92 eV from the valence band's edge.", "Sn_Hf–Ti_Hf(-2) is never the lowest charge (a negative U), by at least 0.25 eV: -1 and -3 are equal at 4.67 eV from the valence band's edge.", "In the search for starts Sn_Hf–Ti_Hf(-2) had another spin within 0.1 eV, so its spin is undecided.", "In r²SCAN the search's lowest Sn_Hf–Ti_Hf(-2) had a net spin of 0 μB, but that method's values here are at HSE06's spin.", "In the search for starts this pair at -2 lay above its separated parts at every Fermi level, so there it isn't bound, and would last only while they can't move."]}, "run_times": ["HSE06 relaxation and search for lower electronic states in our DFT code, 3 runs (144 atoms): 51 to 59 s each on one H100.", "HSE06 in our DFT code: both charges' relaxations, the points of both curves, and the searches for lower electronic states (144 atoms): 378 s on one H100.", "HSE06 relaxation of the perfect supercell, and band edges in the primitive cell, in our DFT code (144 atoms): 19 s on one H200.", "HSE06 electron–phonon couplings with the band edges in our DFT code (144 atoms): 272 s on one H100.", "DD-r²SCAN in our DFT code: both charges' relaxations, the points of both curves, and the searches for lower electronic states (144 atoms): 472 s on one H100.", "DD-r²SCAN relaxation of the perfect supercell, and band edges in the primitive cell, in our DFT code (144 atoms): 17 s on one H200.", "HISS in our DFT code: both charges' relaxations, the points of both curves, and the searches for lower electronic states (144 atoms): 506 s on one H100.", "HISS relaxation of the perfect supercell, and band edges in the primitive cell, in our DFT code (144 atoms): 49 s on one H200.", "r²SCAN in our DFT code: both charges' relaxations, the points of both curves, and the searches for lower electronic states (144 atoms): 2,094 s on 32 vCPUs (AMD EPYC 9755).", "r²SCAN relaxation of the perfect supercell, and band edges in the primitive cell, in our DFT code (144 atoms): 20 s on 32 vCPUs (AMD EPYC)."]}